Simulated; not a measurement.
{"formula": "Ba3Cu2O5", "space_group": "Immm", "property": "surface energy and band edges", "of": {"face": "(1 1 4)", "termination": "Cu, with BaO at 0.90 Å beneath it as cut"}, "method": {"name": "r²SCAN on a slab, with HSE06 for the band edges that are marked so", "program": "dft", "known_error": "Magnets with a gap are untested, and on ten faces of other crystals ionisation energies were on average 0.8 eV too low in r²SCAN and 0.4 eV off in HSE06, and up to 1.7 and 1.1 too low."}, "notes": ["The slab was started in the crystal's magnetic order, and no other was tried at the face.", "The band edges are the crystal's own, and leave out the face's states in the gap.", "The moments are sizes, for each element's outermost atoms, however deep those lie. Each is within a sphere whose radius is about 0.4 of its atom's shortest bond, so a change in that bond at the face changes the value by that alone.", "The cut isn't flat, but goes round some atoms.", "The cut breaks 15.1 Ba–O (2.67 to 2.78 Å) and 6.0 Cu–O (1.96 to 2.03 Å) bonds per nm², for the two new faces together.", "The slab's atoms weren't shaken in DFT, so any distortion that orders the orbitals at the face may have been missed. In our tests with a U on six faces whose ions have a choice of orbitals, shaking lowered two surface energies, by 12 and 23%.", "The slab is bare and stoichiometric. A learned potential (PET-OMat) chose its cut and starting positions, from which r²SCAN relaxed it, with its middle held. A reconstruction may have been missed.", "The remaining notes are on the crystal's structure and ground state.", "r²SCAN can choose the wrong magnetic order, or give one to a crystal that really has none."], "caution": "The crystal's structure or ground state is in some doubt; see the notes after the results.", "structure": {"cell": {"a": 3.806, "b": 4.063, "c": 21.003}, "sites": [["Ba", "2a", 0, 0, 0], ["Ba", "4i", 0, 0, 0.1845], ["Cu", "4i", 0, 0, 0.4065], ["O", "2c", 0.5, 0.5, 0], ["O", "4i", 0, 0, 0.3147], ["O", "4j", 0.5, 0, 0.095]], "relaxed_in": "r²SCAN", "starting_structure": "a calculated one, made by putting other elements into a structure from the Materials Project or the Crystallography Open Database and relaxing it with the learned potential PET-OMat", "slab": {"atoms": 100, "thickness_A": 24.6, "surface_cell": {"a": 5.57, "b": 12.12, "gamma": 101.5}}}, "values": {"surface_energy_J_per_m2": 0.82, "ionisation_energy_eV": 3.86, "electron_affinity_eV": 2.97, "ionisation_energy_hse06_eV": 4.81, "electron_affinity_hse06_eV": 2.53, "gap_at_face_eV": 0.47, "filled_surface_states_above_valence_top_eV": 0.2, "empty_surface_states_below_conduction_bottom_eV": 0.23, "tensile_surface_stress_averaged_over_directions_N_per_m": -0.1, "outer_atoms_move_out_from_slab_middle_A": {"Cu": -0.56}, "moment_within_spheres_of_topmost_atoms_μB": {"Cu": 0.01}, "their_moment_within_spheres_in_the_crystal_μB": {"Cu": 0.44}}, "ground_state": {"method": "r²SCAN", "program": "dft", "energy_above_hull_meV_per_atom": 26, "magnetic_order": "antiferromagnetic"}, "notes_on_the_results": {"notes": ["The remaining notes are on the crystal's structure and ground state.", "Without a U, the gap in r²SCAN of a compound with moments on an open d shell can be several times too narrow."]}, "run_times": {"this_property": ["The learned potential PET-OMat, first guess at the structure, which DFT may not use (20 atoms): 9 s on 4 vCPUs (Intel Xeon).", "The learned potential PET-OMat, screening and relaxations of candidate slabs, 4 runs: from 94 s (at most 96 atoms, 1 face) to 6.2 min (at most 200 atoms, 4 faces) on 16 vCPUs (AMD EPYC), summing to 14 min.", "r²SCAN relaxation in a fixed cell (20 atoms, 16 k-points, spin-polarised, cell with vacuum, 3 steps): 28 s on 4 vCPUs (Intel Xeon 6975P-C).", "r²SCAN single point, 12 runs (spin-polarised, cell with vacuum): from 42 s (40 atoms, 6 k-points) to 11 min (120 atoms, 12 k-points) on 16 vCPUs (Intel Xeon), summing to 42 min.", "r²SCAN single point, 4 runs (spin-polarised): from 33 s (20 atoms, 9 k-points, cell with vacuum) to 1.9 min (40 atoms, 84 k-points) on 4 vCPUs, summing to 5.5 min.", "r²SCAN single point (20 atoms, 126 k-points, spin-polarised): 3 s on one H100 GPU.", "r²SCAN relaxation in a fixed cell, 7 runs (spin-polarised, cell with vacuum): from 19 s (40 atoms, 16 k-points, 3 steps) to 11 min (120 atoms, 8 k-points, 6 steps) on 16 vCPUs, summing to 44 min.", "r²SCAN single point with band energies, 5 runs (spin-polarised): from 21 s (20 atoms, 80 k-points, bands at 1 k-point) to 22 min (120 atoms, 12 k-points, bands at 14 k-points, cell with vacuum) on 16 vCPUs (Intel Xeon), summing to 43 min.", "r²SCAN single point with band energies (20 atoms, 20 k-points, bands at 1 k-point, spin-polarised): 26 s on 4 vCPUs (Intel Xeon).", "HSE06 single point with band energies (20 atoms, 20 k-points, bands at 6 k-points, spin-polarised): 93 s on 16 vCPUs (Intel Xeon).", "HSE06 single point, 4 runs (spin-polarised, cell with vacuum): from 65 s (20 atoms, 9 k-points) to 17 min (60 atoms, 6 k-points) on 16 vCPUs (Intel Xeon), summing to 39 min.", "Together these used 49 vCPU-hours and 3 s of an H100.", "These runs were for 4 cuts of its faces together."]}}